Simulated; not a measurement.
{"formula": "Cr2UO6", "space_group": "P-31m", "property": "Bader charges", "method": {"name": "r²SCAN+U (U = 1 eV on Cr and 1 eV on uranium), with Bader's analysis of the density", "program": "our DFT code", "known_error": "In our tests on over 100 crystals, our DFT code's and VASP's mean charges of an element differed by 0.01 e in the median, and by about 0.3 e at most, in perchlorates, where our DFT code's match a calculation with all the electrons."}, "notes": ["A Bader charge is not an oxidation state: in a salt it's usually smaller, and in an alloy it also counts how the atoms share the space.", "Our own script averages the atoms' charges, and gives any maximum of the density on a bond between two like atoms of a non-metal or metalloid to those atoms.", "The values leave out spin–orbit coupling.", "The remaining notes are on the crystal's structure and ground state.", "The measured crystal that matches it was made under high pressure, and may be only metastable at normal pressure.", "In our tests on oxides, the gap in r²SCAN with a U missed measured ones by 0.5 eV on average, and was about as often too wide as too narrow.", "With spin–orbit coupling a gap in r²SCAN+U is usually too narrow, so it needn't be nearer the real one than the gap without.", "r²SCAN+U can choose the wrong magnetic order, or give one to a crystal that really has none."], "values": {"mean_charges_e": {"Cr": 1.9, "U": 3.1, "O": -1.15}, "mean_basin_volumes_Å3": {"Cr": 7.5, "U": 14.2, "O": 11.9}}, "structure": {"cell": {"a": 4.991, "c": 4.651}, "sites": [["Cr", "2c", "1/3", "2/3", 0], ["U", "1b", 0, 0, 0.5], ["O", "6k", 0.3405, 0, 0.2343]], "relaxed_in": "r²SCAN+U (U = 1 eV on Cr and 1 eV on uranium)", "starting_structure": "a measured one from the Crystallography Open Database"}, "ground_state": {"method": "r²SCAN+U", "program": "our DFT code", "energy_above_hull_meV_per_atom": 0, "magnetic_order": "antiferromagnetic"}, "run_times": {"this_property": ["Our DFT code, r²SCAN+U single point with Bader charges (18 atoms, 256 k-points, spin-polarised): 14 s on 16 vCPUs (AMD EPYC)."]}}